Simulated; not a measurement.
{"formula": "GdB6", "space_group": "Pm-3m", "property": "the band gap in the modified Becke–Johnson potential, a semilocal stand-in for a hybrid", "method": {"name": "the mBJ potential, starting from the crystal as relaxed in r²SCAN", "program": "VASP 6.6.1", "run_in": "mBJ", "in_general": "Tran and Blaha's potential (2009) is made for gaps. It is self-consistent on the ground state's structure and magnetic order, without spin–orbit coupling. In our tests against measured gaps, it erred by 0.2 eV without bias for 29 common s–p semiconductors, where r²SCAN was 0.55 too low. mBJ averaged 0.7 too low for wide-gap insulators, 0.4 for empty d shells and 1.3 for copper(I). Open d shells can be far off. VASP gives the potential and its levels, and our own scripts find the band edges.", "caveats": ["In an insulator, potentials of this kind put the f levels of Gd too near the Fermi level. So a real gap that involves them usually comes out too small, and is often missing where the shell holds electrons. With a partly filled shell mBJ's gap can also depend on the program. In our four tests, VASP and an all-electron code differed by 0.2 eV with Gd, and by 0.6 to 1.2 with Eu or Np, in both directions.", "The authors of mBJ fitted its two parameters to the measured band gaps of 23 solids, and this crystal may have been among them."]}, "notes": ["In an insulator, potentials of this kind put the f levels of Gd too near the Fermi level. So a real gap that involves them usually comes out too small, and is often missing where the shell holds electrons. With a partly filled shell mBJ's gap can also depend on the program. In our four tests, VASP and an all-electron code differed by 0.2 eV with Gd, and by 0.6 to 1.2 with Eu or Np, in both directions."], "values": {"band_gap_in_mBJ_in_eV": 0, "excess_of_the_least_direct_gap_over_the_band_gap_in_mBJ_in_eV": null}, "structure": {"cell": {"a": 4.1}, "sites": [["Gd", "1a", 0, 0, 0], ["B", "6f", 0.1991, 0.5, 0.5]], "relaxed_in": "r²SCAN", "starting_structure": "a measured one from the Crystallography Open Database"}, "notes_on_the_results": {"notes": ["Band gap in mBJ, by VASP, on the structure and in the magnetic order that r²SCAN gave: none, so it is a metal. It keeps the ground state's symmetry and order of moments, so a gapped state with the orbitals or the charges ordered otherwise would be missed.", "The potential's strength c, which follows from the cell's mean of |∇ρ|/ρ, is 1.14. Becke and Johnson's own potential has c = 1.", "Band gap in r²SCAN itself, by our DFT code in the ground state: none, so it is a metal.", "Moments within atomic spheres in mBJ: Gd 6.65 μB (r²SCAN has 6.97)."]}, "run_times": {"this_calculation": ["VASP, mBJ ground state and band-edge search, including its r²SCAN start (14 atoms, 160 k-points, spin-polarised): 4.8 min on 16 vCPUs (AMD EPYC)."]}}